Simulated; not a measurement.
{"formula": "LaRuGa2", "space_group": "P2_1/m", "property": "Bader charges", "method": {"name": "r²SCAN, with Bader's analysis of the density", "program": "our DFT code", "known_error": "In our tests on over 100 crystals, our DFT code's and VASP's mean charges of an element differed by 0.01 e in the median, and by about 0.3 e at most, in perchlorates, where our DFT code's match a calculation with all the electrons."}, "notes": ["A Bader charge is not an oxidation state: in a salt it's usually smaller, and in an alloy it also counts how the atoms share the space.", "Our own script averages the atoms' charges, and gives any maximum of the density on a bond between two like atoms of a non-metal or metalloid to those atoms.", "Electrons between the atoms, as in an electride, count as an atom's unless the density has a maximum there."], "caution": "The crystal's structure or ground state is in some doubt; see the notes after the results.", "values": {"mean_charges_e": {"La": 1.33, "Ru": -0.97, "Ga": -0.18}, "mean_basin_volumes_Å3": {"La": 21.2, "Ru": 20.7, "Ga": 18.0}}, "structure": {"cell": {"a": 4.449, "b": 6.867, "c": 5.319, "beta": 106.51}, "sites": [["La", "2e", 0.0368, 0.25, 0.1374], ["Ru", "2e", 0.8562, 0.25, 0.5932], ["Ga", "4f", 0.3963, 0.0587, 0.7021]], "relaxed_in": "r²SCAN", "starting_structure": "a calculated one from the Open Quantum Materials Database"}, "ground_state": {"method": "r²SCAN", "program": "our DFT code", "energy_above_hull_meV_per_atom": 27, "magnetic_order": "none"}, "notes_on_the_results": {"notes": ["The remaining notes are on the crystal's structure and ground state.", "The crystal lies 27 meV per atom above another structure of this formula, one from OQMD in space group Pnma."]}, "run_times": {"this_property": ["Our DFT code, r²SCAN single point with Bader charges (8 atoms, 576 k-points): 15 s on 16 vCPUs (AMD EPYC)."]}}